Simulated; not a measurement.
{"formula": "Li2O", "space_group": "Fm-3m", "property": "relaxed structure and ground state", "method": {"name": "PBEsol", "program": "dft", "in_general": "The crystal is relaxed with density functional theory in a plane-wave PAW code, using PBEsol, a GGA functional, with spin. DFT starts from a learned potential's guess (PET-MAD or PET-OMat) where that lies near the starting structure, and from the starting structure too where the guess goes far. A few collinear magnetic orders are tried wherever a moment survives, and the relaxation keeps the starting symmetry unless such an order lowers it. All this is at 0 K, for perfectly ordered crystals, without zero-point energy, spin–orbit coupling, a Hubbard U or long-range dispersion forces."}, "structure": {"cell": {"a": 4.58}, "sites": [["Li", "8c", 0.25, 0.25, 0.25], ["O", "4a", 0, 0, 0]], "relaxed_in": "PBEsol", "starting_structure": "a measured one from the Crystallography Open Database", "before_relaxation": {"space_group": "Fm-3m", "cell": {"a": 4.614}, "sites": [["Li", "8c", 0.25, 0.25, 0.25], ["O", "4a", 0, 0, 0]]}}, "values": {"volume_Å3_per_atom": 8.0, "density_g_per_cm3": 2.07, "formation_energy_eV_per_atom": -1.867, "band_gap_eV": 4.88, "least_direct_gap_eV": 5.35, "magnetic_order": "none"}, "measured": ["Measured at an unlisted temperature: a = 4.614 Å (David et al., Journal of the American Chemical Society, 2007; COD 4121514). The relaxed volume is 2.2% smaller."], "notes_on_the_results": {"notes": ["Relaxed Li₂O: space group Fm-3m, 3 atoms in the primitive cell, 8.00 Å³ per atom, 2.07 g/cm³", "Neighbours: Li has 4 O at 1.98 Å [LiO₄ tetrahedron]. O has 8 Li at 1.98 Å [OLi₈ cube]. The shortest Li–Li distance is 2.29 Å.", "Formation energy: −1.867 eV per atom, from bcc Li (space group Im-3m) and O₂ molecules.", "Magnetism: no moments survive from a start with parallel spins.", "Band gap (PBEsol): 4.88 eV, indirect, from Γ to X. The least direct gap is 5.35 eV, at Γ."]}, "run_times": {"this_calculation": ["PBEsol single point, 2 runs (3 atoms): 2 s (7×7×7 k-mesh, spin-polarised) and 2 s (12×12×12 k-mesh) on 4 vCPUs (Intel Xeon).", "PBEsol relaxation (3 atoms, 7×7×7 k-mesh, 4 steps): 3 s on 4 vCPUs (Intel Xeon).", "PBEsol single point with band energies, 3 runs (3 atoms, 7×7×7 k-mesh): from 1 s (bands at 18 k-points) to 2 s (bands at 96 k-points) on 4 vCPUs (Intel Xeon), summing to 4 s.", "Together these used 44 vCPU-seconds."]}}